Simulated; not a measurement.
{"formula": "YbCo2Si2", "space_group": "I4/mmm", "property": "band gap", "method": {"name": "HSE06, without phonons or spin–orbit coupling", "program": "dft", "known_error": "In our tests HSE06 closed several narrow gaps, of up to 0.3 eV, and an optical one of 0.75 eV. A zero can also be false where the real crystal has a lower symmetry."}, "notes": ["The remaining notes are on the crystal's structure and ground state.", "r²SCAN binds trivalent Yb too weakly, by about 0.6 eV for each Yb atom beyond its usual error, and divalent YbCl₂ by 0.4, in our tests against measurement. It also puts Yb's filled 4f levels too high, which narrows the gap of a compound of divalent Yb or closes it."], "caution": "Some of these results are doubtful; see the notes after them.", "structure": {"cell": {"a": 3.832, "c": 9.708}, "sites": [["Yb", "2a", 0, 0, 0], ["Co", "4d", 0, 0.5, 0.25], ["Si", "4e", 0, 0, 0.3707]], "relaxed_in": "r²SCAN", "starting_structure": "a calculated one from the Materials Project"}, "values": {"band_gap_eV": 0.0}, "ground_state": {"method": "r²SCAN", "program": "dft", "energy_above_hull_meV_per_atom": 0, "band_gap_eV": 0.0, "band_gap_with_spin_orbit_eV": 0.0, "magnetic_order": "ferromagnetic", "kind_of_order_is_decided_in_this_method": false}, "notes_on_the_results": {"notes": ["Neither spin has a gap at the Fermi level in HSE06.", "The moments change markedly in HSE06: one on Yb is 0.00 μB, against 0.34 μB in r²SCAN.", "The remaining notes are on the crystal's structure and ground state.", "The magnetic order is undecided, since the lowest states are too close to rank with confidence. DFT often gives a metal weak moments that the real one lacks, so this one's may not be real.", "Spin–orbit coupling takes the ground state's density of states at the Fermi level from 0.81 to 1.06 per eV per atom. So large a change may come from a sharp peak, and is then unreliable.", "Spin–orbit coupling takes the ground state's largest spin moment from 0.36 to 0.23 μB."]}, "run_times": {"this_property": ["HSE06 single point with band energies (5 atoms, 243 k-points, bands at 8 k-points, spin-polarised): 2.5 min on 16 vCPUs (AMD EPYC)."]}}